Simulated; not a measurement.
{"series": "addition to dangling bonds, as the cover of the other sites changes (reaction: SiHCl(g) → SiHCl*; crystal: Si; face: (001)-2×1; at the two atoms of one dimer (bare Ge and bare Ge))", "what_changes": "the cover of the other sites", "about": "These values are gathered from the members' own records, and the series may have further members that aren't given here. A pair of members is compared in the methods that have both. The methods disagree on it if two put it in opposite orders, each by more than any stated margin, and it's otherwise too close to tell if one is within that margin. Signs are counted likewise. A percentage is null where the mean size is within the margin. Agreement between methods doesn't show that they're right.", "quantities": [{"quantity": "the largest rise on the whole way from the reactants to the products, any desorption included, in eV", "methods_and_checks": ["Plane-wave PAW DFT on slabs in the DFT code, with no zero-point terms. A learned potential proposed the structures, r²SCAN+rVV10 converged them, and any other method is a single point on those. This sort of step missed our check against measurements. Against the measured activation energy of acetylene's sticking on Si(001), with zero-point terms added and the lowest of our mechanisms, r²SCAN+rVV10 was 0.50 eV too low (311% of its size). On the same structures the error was 0.48 eV (302%) in HSE06-D3(BJ), 0.41 eV (255%) in rev-vdW-DF2, 0.01 eV (6%) in RPBE. An apparent activation energy of sticking is only a rough measure of the saddle's energy from the gas. RPBE has no dispersion term, so can put a state that dispersion binds, as it does a large adsorbed molecule, far too high. The methods' agreement is therefore also counted without it."], "members": [{"member": "Cl", "note": "No saddle was found.", "r²SCAN+rVV10": 0.0}, {"member": "H", "note": "Its own record lists a doubt. Its barrier counts from a state that already has one of the new bonds, so its saddle is only the later part's.", "r²SCAN+rVV10": 0.16, "HSE06-D3(BJ)": 0.17, "rev-vdW-DF2": 0.13, "RPBE": 0.16, "ωB97M-V": 0.17}, {"member": "none", "note": "No saddle was found.", "r²SCAN+rVV10": 0.0}]}, {"quantity": "the reaction energy, in eV", "methods_and_checks": ["Plane-wave PAW DFT on slabs in the DFT code, with no zero-point terms. A learned potential proposed the structures, r²SCAN+rVV10 converged them, and any other method is a single point on those. This sort of step missed our check against measurements. Against the measured activation energy of acetylene's sticking on Si(001), with zero-point terms added and the lowest of our mechanisms, r²SCAN+rVV10 was 0.50 eV too low (311% of its size). On the same structures the error was 0.48 eV (302%) in HSE06-D3(BJ), 0.41 eV (255%) in rev-vdW-DF2, 0.01 eV (6%) in RPBE. An apparent activation energy of sticking is only a rough measure of the saddle's energy from the gas. RPBE has no dispersion term, so can put a state that dispersion binds, as it does a large adsorbed molecule, far too high. The methods' agreement is therefore also counted without it."], "members": [{"member": "Cl", "r²SCAN+rVV10": -3.05, "HSE06-D3(BJ)": -3.0, "rev-vdW-DF2": -2.49, "RPBE": -1.91, "ωB97M-V": -2.68}, {"member": "H", "note": "Other bonds changed too, so its value isn't this step's."}, {"member": "none", "r²SCAN+rVV10": -2.81, "HSE06-D3(BJ)": -2.76, "rev-vdW-DF2": -2.29, "RPBE": -1.84}], "agreement": {"margin": 0.03, "all methods but RPBE": {"on_each_member's_sign": {"agree": 2, "disagree": 0}, "on_each_pair's_order": {"agree": 1, "disagree": 0}}, "all methods": {"on_each_member's_sign": {"agree": 2, "disagree": 0}, "on_each_pair's_order": {"agree": 1, "disagree": 0}}, "HSE06-D3(BJ) against r²SCAN+rVV10": {"on_each_member's_sign": {"agree": 2, "disagree": 0}, "on_each_pair's_order": {"agree": 1, "disagree": 0}, "mean_difference": 0.05, "mean_absolute_difference_as_percent_of_the_mean_size": 1.7, "mean_absolute_difference_in_changes_between_members_as_percent_of_their_mean_size": 0.0}, "rev-vdW-DF2 against r²SCAN+rVV10": {"on_each_member's_sign": {"agree": 2, "disagree": 0}, "on_each_pair's_order": {"agree": 1, "disagree": 0}, "mean_difference": 0.54, "mean_absolute_difference_as_percent_of_the_mean_size": 18.4, "mean_absolute_difference_in_changes_between_members_as_percent_of_their_mean_size": 16.7}, "RPBE against r²SCAN+rVV10": {"on_each_member's_sign": {"agree": 2, "disagree": 0}, "on_each_pair's_order": {"agree": 1, "disagree": 0}, "mean_difference": 1.05, "mean_absolute_difference_as_percent_of_the_mean_size": 36.0, "mean_absolute_difference_in_changes_between_members_as_percent_of_their_mean_size": 70.8}}}]}